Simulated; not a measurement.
{"formula": "BaS3", "space_group": "P-42_1m", "property": "lattice thermal conductivity", "of": {"temperature_K": 300}, "method": {"name": "the phonons' Boltzmann equation with three-phonon, four-phonon and isotope scattering, and wave-like tunnelling between branches, on forces from r²SCAN+rVV10", "program": "The DFT code, phono3py 4.13 and FourPhonon 1.3, with our own scripts for the force constants", "known_error": "In our test of r²SCAN near 300 K on 44 crystals that are bonded in three dimensions, it lay typically 13% above single crystals' measured values and 50% above polycrystals', and one in ten was off by a factor of 2."}, "notes": ["The conductivity is a mean over directions, for the perfect lattice as it is at 0 K, whether or not that survives to this temperature.", "The force constants were fitted to the forces in 140 randomly displaced supercells, with Born charges found by perturbation theory with r²SCAN.", "The strongest bonds set the cubic forces' share, which says little of a loosely held atom.", "The carriers' medians are weighted by the heat that each mode carries, and that of the free path needn't be the product of the other two. These medians follow whichever modes still carry the heat, so more scattering can raise them.", "Branches are counted from the lowest at each wavevector.", "The phonons' mesh has 1,377 wavevectors, and a listed mode's share of the heat is that of all its equivalent wavevectors together. The modes nearest Γ also stand for the longer waves that the mesh misses, so their shares, and those of the lowest frequencies, depend on the mesh.", "Tunnelling between branches is in the conductivity, and is left out of the shares of the heat and of the medians.", "The grains' walls are taken to scatter every phonon. The values by axis within one grain have the bulk crystal's tunnelling.", "An element's sites are numbered in the order in which the structure lists them.", "Wavevectors q are in the reciprocal axes of the conventional cell.", "The remaining notes are on the crystal's structure and ground state.", "The gap in r²SCAN+rVV10 is typically 20 to 30% too narrow, by our tests."], "caution": "The crystal's structure or ground state is in some doubt; see the notes after the results.", "values": {"conductivity_W_per_m_K": 2.2, "conductivity_by_axis_W_per_m_K": {"a": 2.3, "b": 2.3, "c": 2.1}, "isotopically_pure_conductivity_W_per_m_K": 2.2, "conductivity_in_100_nm_grains_W_per_m_K": 1.4, "conductivity_by_axis_within_one_100_nm_grain_W_per_m_K": {"a": 1.4, "b": 1.4, "c": 1.4}, "frequency_below_which_heat_is_carried_in_100_nm_grains_cm-1": {"50%": 54, "90%": 94}, "percent_of_heat_by_the_lowest_three_branches_in_100_nm_grains": 69, "lattice_thermal_diffusivity_mm2_per_s": 1.5, "isochoric_heat_capacity_MJ_per_m3_K": 1.53, "heat_carriers": {"median_free_path_nm": 34, "median_speed_km_per_s": 2.5, "median_lifetime_ps": 11, "percent_of_heat_capacity_that_carries_half_the_heat": 0.5}, "frequency_below_which_heat_is_carried_cm-1": {"50%": 37, "90%": 85}, "percent_of_heat_by_frequency_cm-1": {"0 to 20": 19, "20 to 40": 32, "40 to 60": 20, "60 to 80": 16, "80 to 100": 8, "100 to 120": 3, "over 120": 2}, "percent_of_heat_by_branch": {"1": 25, "2": 18, "3": 36, "4": 7, "5": 6, "6": 3, "7 to 24": 5}, "modes_that_carry_the_most_heat": [{"branch": 3, "at": "q = (1/9, 0, 0)", "equivalent_wavevectors": 4, "frequency_cm-1": 22, "speed_km_per_s": 4.1, "lifetime_ps": 130, "percent_of_heat": 12.3}, {"branch": 1, "at": "q = (1/9, 0, 1/17)", "equivalent_wavevectors": 8, "frequency_cm-1": 17, "speed_km_per_s": 2.3, "lifetime_ps": 120, "percent_of_heat": 5.8}, {"branch": 3, "at": "q = (0, 0, 1/17)", "equivalent_wavevectors": 2, "frequency_cm-1": 20, "speed_km_per_s": 4.2, "lifetime_ps": 89, "percent_of_heat": 3.5}, {"branch": 3, "at": "q = (1/9, 1/9, 0)", "equivalent_wavevectors": 4, "frequency_cm-1": 37, "speed_km_per_s": 4.6, "lifetime_ps": 22, "percent_of_heat": 2.2}, {"branch": 2, "at": "q = (1/9, 0, 1/17)", "equivalent_wavevectors": 8, "frequency_cm-1": 21, "speed_km_per_s": 2.9, "lifetime_ps": 29, "percent_of_heat": 2.2}, {"branch": 2, "at": "q = (1/9, 0, 0)", "equivalent_wavevectors": 4, "frequency_cm-1": 17, "speed_km_per_s": 3.1, "lifetime_ps": 40, "percent_of_heat": 2.1}, {"branch": 1, "at": "q = (1/9, 1/9, 0)", "equivalent_wavevectors": 4, "frequency_cm-1": 15, "speed_km_per_s": 1.9, "lifetime_ps": 120, "percent_of_heat": 2.0}, {"branch": 3, "at": "q = (1/9, 0, 1/17)", "equivalent_wavevectors": 8, "frequency_cm-1": 31, "speed_km_per_s": 4.2, "lifetime_ps": 11, "percent_of_heat": 1.7}], "heat_capacity_weighted_anharmonic_linewidth_percent_of_frequency": 3.1, "cubic_forces_at_classical_thermal_displacements_percent_of_harmonic": 20, "four_phonon_percent_of_heat_carrying_phonons_scattering": 8, "tunnelling_percent_of_conductivity": 4}, "structure": {"cell": {"a": 6.874, "c": 4.16}, "sites": [["Ba", "2a", 0, 0, 0], ["S", "2c", 0, 0.5, 0.2069], ["S", "4e", 0.1797, 0.6797, 0.4775]], "relaxed_in": "r²SCAN+rVV10", "starting_structure": "a calculated one from the Materials Project"}, "ground_state": {"method": "r²SCAN+rVV10", "program": "dft", "energy_above_hull_meV_per_atom": 0, "magnetic_order": "none"}, "notes_on_the_results": {"notes": ["The conductivity would be 8% higher without four-phonon scattering, and unchanged in the relaxation-time approximation.", "Our own correction for the longest sound waves, which phono3py's mesh samples poorly, gives 15% of the conductivity.", "Tunnelling isn't calculated again for the mean values without four-phonon scattering, with one isotope of each element and in grains, but is held at 0.08 W/(m K).", "By the fitted force constants, the lowest optical mode at Γ is 76 cm⁻¹, moving the atoms mostly along c, with 98% of its kinetic energy on Ba; and the lowest mode of the waves that double the cell, at M, is 42 cm⁻¹, moving the atoms mostly perpendicular to c, with 89% of its kinetic energy on Ba and 11% on S (11% on S2).", "A separate calculation of its harmonic spectrum, by frozen waves, found no imaginary mode at its own wavevectors.", "The remaining notes are on the crystal's structure and ground state.", "Learned potentials relaxed some other structures of this formula and put them higher, and DFT didn't calculate them, so one may still be lower."]}, "run_times": {"this_property": ["Drawing of randomly displaced supercells: 2 s on 4 vCPUs (AMD EPYC).", "r²SCAN+rVV10 single point, 110 runs: from 4 s (32 atoms, 2×2×2 k-mesh) to 20 s (40 atoms, 3×3×3 k-mesh) on 16 vCPUs (AMD EPYC), summing to 16 min.", "r²SCAN+rVV10 single point, 34 runs: from 9 s (24 atoms, 2×2×2 k-mesh) to 16 s (24 atoms, 12 k-points) on 4 vCPUs (AMD EPYC), summing to 7.3 min.", "r²SCAN DFPT permittivity and Born charges with their ground state (8 atoms, 72 k-points, further k-points of its own for the field's response): 54 s on 4 vCPUs (Intel Xeon).", "phono3py and FourPhonon, phonon Boltzmann transport with three-phonon scattering and randomly sampled four-phonon processes, after a fit of force constants to given forces (8 atoms, 1,377 three-phonon q-points): 2.9 min on 16 vCPUs (AMD EPYC).", "Together these used 5.5 vCPU-hours."]}}